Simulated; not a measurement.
{"formula": "K2CrF6", "space_group": "P6_3mc", "property": "Bader charges", "method": {"name": "r²SCAN+U (U = 1 eV on Cr), with Bader's analysis of the density", "program": "our DFT code", "known_error": "In our tests on over 100 crystals, our DFT code's and VASP's mean charges of an element differed by 0.01 e in the median, and by about 0.3 e at most, in perchlorates, where our DFT code's match a calculation with all the electrons."}, "notes": ["A Bader charge is not an oxidation state: in a salt it's usually smaller, and in an alloy it also counts how the atoms share the space.", "Our own script averages the atoms' charges, and gives any maximum of the density on a bond between two like atoms of a non-metal or metalloid to those atoms.", "The remaining notes are on the crystal's structure and ground state.", "In our tests on five chlorides and bromides, the gap in r²SCAN with a U was up to 1.5 eV too narrow. We have tested no fluoride, whose gap may be several eV too narrow.", "r²SCAN+U can choose the wrong magnetic order, or give one to a crystal that really has none."], "caution": "The crystal's structure or ground state is in some doubt; see the notes after the results.", "structure": {"cell": {"a": 5.7, "c": 9.238}, "sites": [["K", "2a", 0, 0, 0], ["K", "2b", "1/3", "2/3", 0.2272], ["Cr", "2b", "1/3", "2/3", 0.8424], ["F", "6c", 0.1785, 0.8215, 0.7343], ["F", "6c", 0.4827, 0.5173, 0.9596]], "relaxed_in": "r²SCAN+U (U = 1 eV on Cr)", "starting_structure": "a calculated one from the Open Quantum Materials Database"}, "values": {"mean_charges_e": {"K": 0.91, "Cr": 2.31, "F": -0.69}, "mean_basin_volumes_Å3": {"K": 18.4, "Cr": 6.3, "F": 14.5}}, "ground_state": {"method": "r²SCAN+U", "program": "our DFT code", "energy_above_hull_meV_per_atom": 6, "magnetic_order": "ferromagnetic", "kind_of_order_is_decided_in_this_method": false}, "notes_on_the_results": {"notes": ["The remaining notes are on the crystal's structure and ground state.", "The crystal lies 6 meV per atom above another structure of this formula, one from OQMD in space group P-3m1.", "The magnetic order is undecided, since the lowest states are too close to rank with confidence."]}, "run_times": {"this_property": ["Our DFT code, r²SCAN+U single point with Bader charges (18 atoms, 196 k-points, spin-polarised): 3.0 min on 4 vCPUs (Intel Xeon)."]}}